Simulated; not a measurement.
{"reaction": "W(OEt)5 → WH(OEt)4 + MeCHO", "what": "β-Hydride elimination from OEt in pentaethoxotungsten, in the gas", "ligands": {"OEt": "ethoxo"}, "about": "Each species is calculated as one uncharged molecule in vacuum, in its lowest form found, whatever its form in a real solid, liquid or vapour. Molecules are chosen to fill series, and some have never been made.", "series": ["β-Hydride elimination from OEt in M(OEt)5, in the gas", "β-Hydride elimination from X in WX5, in the gas"], "method": {"program": "The DFT code, in Gaussian basis sets, with all electrons and scalar relativity (X2C).", "structures": "Shapes, conformers and spins were searched with the learned potential OrbMol-v2. The lowest few of each spin were then relaxed in PBE0-D3(BJ), which also gave the harmonic vibrations. That used x2c-TZVPPall on C and H, and the energies' basis on other atoms.", "energies": "Single points on those structures, each with a search for lower electronic states, in x2c-TZVPPall (quadruple zeta from K on) with added diffuse functions, and with no counterpoise correction. Open shells are unrestricted, and so is a singlet where that lowers it. Each species has the spin that is lowest in ωB97M-V, which is the main method. ωB97M(2) is a double hybrid. Its second-order term can fail badly for a partly filled d shell, above all in the first row.", "thermal_terms": "An ideal gas at 1 bar, of rigid rotors with PBE0-D3(BJ)'s unscaled harmonic vibrations. The entropy of modes under about 100 cm⁻¹ is damped by Grimme's formula. Only one conformer counts, so entropies and free energies of floppy molecules are rough. All the methods share these terms, and the spin–orbit shift.", "charges_and_bond_orders": "Intrinsic charges and spin populations come from the DFT code's own form of intrinsic atomic orbitals, and bond orders are Wiberg–Mayer indices in similar orbitals.", "spin_orbit_coupling": "Its shift is that of self-consistent two-component PBE0, in a triple-zeta basis with spin–orbit core potentials on heavy atoms. A light degenerate radical has its first-order lowering instead, and a free F, Cl or Br atom has its hydride's shift plus that lowering (an atom's from the DFT code's built-in PBE atom)."}, "check_against_measurements": "This kind of step is unchecked, as the check had no such case. On 16 measured enthalpies of reductive elimination (of H2, CH4, SiH4 or a halogen, mostly from groups 13 and 14), ωB97M-V is off by a mean of 11 kJ/mol (3.7%), and passes the marks that were set beforehand.", "check_of_the_search": "Of 139 random reactions that were searched again, with 2.5 times the effort and other random starts, 0 of 263 species and 2 of 32 saddles came out over 4 kJ/mol lower. The largest fall in a barrier was 41 kJ/mol (13%). The reaction enthalpies moved by a mean of 0.1 kJ/mol (0.04%). That leaves out 1 whose repeat hadn't ended.", "products_less_reactants": {"enthalpy_at_298_K_kJ_per_mol": {"ωB97M-V": 174.2, "PBE0-D3(BJ)": 179.0, "r²SCAN-D4": 180.8, "ωB97M(2)": 181.1}, "agreement": "The 4 values agree on its sign. They span 7 kJ/mol, or 4% of ωB97M-V's.", "its_parts_kJ_per_mol": {"ωB97M-V electronic energy": 193.1, "spin–orbit shift": 0.1, "PBE0-D3(BJ) zero-point energy": -20.6, "heating to 298 K": 1.7}, "PBE0-D3(BJ)_entropy_at_298_K_J_per_mol_K": 187, "ωB97M-V_Gibbs_energy_at_1_bar_kJ_per_mol": {"298 K": 118, "500 K": 79, "700 K": 40}, "D3(BJ)_dispersion's_part_of_PBE0's_value_kJ_per_mol": 15.8}, "barrier": {"path": "One step, in the reactant's spin, in which a hydrogen moves from the ligand's β carbon to the centre, through a four-membered ring. No other mechanism was searched, and one may be faster.", "search": "It's the lowest found in 48 tries with the learned potential OrbMol-v2, refined in PBE0-D3(BJ). It was followed downhill to both sides in PBE0-D3(BJ) too.", "check_against_measurements": "This reaction counts as unchecked, as the check had too few cases like it. A check on 9 measured activation energies (of β-hydride elimination from alkyls of B, Al and Ga, and of the decay of SiH4, Si2H6 and GeH4) missed its marks, as only 5 gave a saddle in PBE0. With ωB97M-V added for such saddles, 9 of the same cases give one, and ωB97M-V is off by a mean of 10 kJ/mol (6.3%), and most on Si2H6, whose saddle lies under its products. Its changes between like molecules are 83% off, and too few are clear for a verdict.", "notes": ["In enthalpy the saddle lies below the separate products, so parting those takes more than this barrier."], "from_the_separate_reactants_to_the_saddle_without_tunnelling": {"enthalpy_at_298_K_kJ_per_mol": {"ωB97M-V": 162.4, "PBE0-D3(BJ)": 166.4, "r²SCAN-D4": 150.0, "ωB97M(2)": 163.4}, "agreement": "The 4 values agree on its sign. They span 16 kJ/mol, or 10% of ωB97M-V's.", "its_parts_kJ_per_mol": {"ωB97M-V electronic energy": 177.3, "spin–orbit shift": 0.6, "PBE0-D3(BJ) zero-point energy": -14.6, "heating to 298 K": -0.9}, "PBE0-D3(BJ)_entropy_at_298_K_J_per_mol_K": -8, "ωB97M-V_Gibbs_energy_at_1_bar_kJ_per_mol": {"298 K": 165, "500 K": 166, "700 K": 166}, "D3(BJ)_dispersion's_part_of_PBE0's_value_kJ_per_mol": 3.0}, "saddle_in_PBE0-D3(BJ)": {"imaginary_wavenumber_cm⁻¹": 126, "breaking": [{"bond": "C–H", "length_Å": 2.091, "order": 0.09}, {"bond": "W–O", "length_Å": 2.218, "order": 0.34}], "forming": [{"bond": "W–H", "length_Å": 1.761, "order": 0.66}], "moving_hydrogen's_intrinsic_charge_e": -0.27, "centre's_intrinsic_charge_e": 1.67, "atoms_Å": "W 0.000 0.000 0.000; C 0.616 1.181 -3.648; C -0.364 0.205 -3.029; O -0.696 0.568 -1.722; H 1.545 1.204 -3.076; H 0.196 2.188 -3.665; H 0.848 0.892 -4.677; H 0.058 -0.809 -3.047; H -1.283 0.178 -3.628; C 0.910 3.780 -0.604; C 1.647 2.614 0.015; O 0.737 1.648 0.467; H 0.246 4.246 0.125; H 1.619 4.532 -0.956; H 0.311 3.443 -1.450; H 2.239 2.943 0.875; H 2.334 2.161 -0.704; C 0.049 -0.073 3.723; C -0.243 -1.216 2.775; O 0.428 -1.046 1.550; H -0.301 0.871 3.301; H -0.454 -0.232 4.680; H 1.122 0.013 3.907; H -1.320 -1.282 2.590; H 0.085 -2.166 3.212; C -3.042 2.039 0.325; C -2.950 0.560 0.033; O -1.778 0.007 0.599; H -3.974 2.445 -0.075; H -2.209 2.568 -0.139; H -3.018 2.226 1.400; H -2.946 0.386 -1.046; H -3.797 0.025 0.473; C 2.680 -2.186 -1.976; C 2.185 -1.444 -0.794; O 2.062 -0.206 -0.792; H 2.709 -1.551 -2.858; H 2.048 -3.059 -2.153; H 3.685 -2.563 -1.757; H 0.098 -1.519 -0.885; H 2.037 -2.001 0.139"}}, "rates": {"method": "Transition-state theory for this one path, with no tunnelling or recrossing. It's capped where the step or its reverse would outrun the collisions of hard spheres 5 Å across. It's the forward rate alone, in the high-pressure limit, so a small molecule at a reactor's pressure can be far slower, and a surface far faster. The rates aren't checked against measurements, and an error of 10 kJ/mol changes one 8-fold at 300 °C. The methods share their entropies, whose error can be tenfold too, and isn't in the spread.", "200 °C": {"log10_of_the_rate_per_s": {"ωB97M-V": -5.3, "PBE0-D3(BJ)": -5.7, "r²SCAN-D4": -3.9, "ωB97M(2)": -5.4}, "spread_across_methods_in_powers_of_ten": 1.8, "in_ωB97M-V": {"set_by": "the saddle", "ΔH_kJ_per_mol": 162, "log10_of_the_prefactor_of_exp(−ΔH/RT)_per_s": 12.6}}, "300 °C": {"log10_of_the_rate_per_s": {"ωB97M-V": -2.0, "PBE0-D3(BJ)": -2.4, "r²SCAN-D4": -0.9, "ωB97M(2)": -2.1}, "spread_across_methods_in_powers_of_ten": 1.5, "in_ωB97M-V": {"set_by": "the saddle", "ΔH_kJ_per_mol": 162, "log10_of_the_prefactor_of_exp(−ΔH/RT)_per_s": 12.7}}, "400 °C": {"log10_of_the_rate_per_s": {"ωB97M-V": 0.2, "PBE0-D3(BJ)": -0.1, "r²SCAN-D4": 1.2, "ωB97M(2)": 0.2}, "spread_across_methods_in_powers_of_ten": 1.3, "in_ωB97M-V": {"set_by": "the saddle", "ΔH_kJ_per_mol": 162, "log10_of_the_prefactor_of_exp(−ΔH/RT)_per_s": 12.8}}}, "species": [{"species": "W(OEt)5", "name": "pentaethoxotungsten", "formula": "C10H25O5W", "spin": "doublet", "⟨S²⟩_in_ωB97M-V": 0.753, "starts_relaxed": {"by the learned potential": 68, "by DFT, until clearly higher": 2}, "in_PBE0-D3(BJ)": {"bonds_to_the_centre": [{"ligand": "OEt", "count": 1, "distances_Å": {"W–O": 1.938}, "bond_order": 0.79, "relaxed_force_constant_N_per_m": 326, "ligand's_intrinsic_charge_e": -0.42}, {"ligand": "OEt", "count": 2, "distances_Å": {"W–O": 1.884}, "bond_order": 0.92, "relaxed_force_constant_N_per_m": 387, "ligand's_intrinsic_charge_e": -0.35}, {"ligand": "OEt", "count": 1, "distances_Å": {"W–O": 1.928}, "bond_order": 0.82, "relaxed_force_constant_N_per_m": 345, "ligand's_intrinsic_charge_e": -0.4}, {"ligand": "OEt", "count": 1, "distances_Å": {"W–O": 1.855}, "bond_order": 0.96, "relaxed_force_constant_N_per_m": 414, "ligand's_intrinsic_charge_e": -0.3}], "angles_degrees": {"O–W–O": [87, 88, 93, 95, 119, 122, 171]}, "centre's_charge_e": {"intrinsic": 1.81, "Bader": 2.8}, "centre's_intrinsic_spin_population": 0.89, "dipole_moment_D": 1.22, "highest_filled_level_eV": -4.63, "orbital_gap_eV": 3.37, "zero_point_energy_kJ_per_mol": 925.8, "entropy_at_298_K_J_per_mol_K": 679, "strongest_harmonic_infrared_bands_[cm⁻¹,km/mol]": [[562, 201], [1089, 478], [1123, 332], [3046, 302], [3126, 194]], "atoms_Å": "W 0.000 0.000 0.000; C -1.713 1.649 -3.140; C -0.860 0.426 -2.882; O 0.036 0.656 -1.824; H -1.087 2.518 -3.350; H -2.331 1.866 -2.267; H -2.373 1.484 -3.995; H -0.273 0.185 -3.776; H -1.504 -0.434 -2.664; C -0.224 3.799 -0.076; C 0.946 2.852 -0.192; O 0.698 1.665 0.540; H -0.435 4.028 0.970; H -0.011 4.733 -0.599; H -1.117 3.355 -0.519; H 1.848 3.301 0.236; H 1.141 2.608 -1.238; C 1.886 -0.668 3.055; C 0.532 0.005 2.980; O -0.207 -0.429 1.868; H 2.495 -0.406 2.187; H 2.420 -0.352 3.954; H 1.776 -1.753 3.080; H 0.661 1.093 2.927; H -0.049 -0.221 3.881; C -3.307 0.949 1.366; C -2.861 -0.378 0.798; O -1.868 -0.190 -0.197; H -4.109 0.802 2.093; H -3.674 1.605 0.575; H -2.475 1.444 1.871; H -3.696 -0.889 0.310; H -2.474 -1.021 1.591; C 3.303 -0.956 -1.258; C 2.002 -1.698 -1.448; O 1.107 -1.438 -0.382; H 3.132 0.122 -1.265; H 3.995 -1.196 -2.068; H 3.770 -1.231 -0.312; H 1.525 -1.403 -2.387; H 2.166 -2.778 -1.466"}}, {"species": "WH(OEt)4", "name": "tetraethoxohydridotungsten", "formula": "C8H21O4W", "spin": "doublet", "⟨S²⟩_in_ωB97M-V": 0.754, "starts_relaxed": {"by the learned potential": 64, "by DFT, until clearly higher": 3}, "in_PBE0-D3(BJ)": {"bonds_to_the_centre": [{"ligand": "H", "count": 1, "distances_Å": {"W–H": 1.695}, "bond_order": 0.85, "relaxed_force_constant_N_per_m": 235, "ligand's_intrinsic_charge_e": -0.2}, {"ligand": "OEt", "count": 1, "distances_Å": {"W–O": 1.846}, "bond_order": 1.01, "relaxed_force_constant_N_per_m": 426, "ligand's_intrinsic_charge_e": -0.28}, {"ligand": "OEt", "count": 1, "distances_Å": {"W–O": 1.874}, "bond_order": 0.96, "relaxed_force_constant_N_per_m": 374, "ligand's_intrinsic_charge_e": -0.31}, {"ligand": "OEt", "count": 1, "distances_Å": {"W–O": 1.944}, "bond_order": 0.79, "relaxed_force_constant_N_per_m": 315, "ligand's_intrinsic_charge_e": -0.42}, {"ligand": "OEt", "count": 1, "distances_Å": {"W–O": 1.915}, "bond_order": 0.86, "relaxed_force_constant_N_per_m": 364, "ligand's_intrinsic_charge_e": -0.38}], "angles_degrees": {"H–W–O": [85, 91, 111, 114], "O–W–O": [86, 88, 93, 96, 135, 171]}, "centre's_charge_e": {"intrinsic": 1.59, "Bader": 2.56}, "centre's_intrinsic_spin_population": 0.92, "dipole_moment_D": 3.02, "highest_filled_level_eV": -4.89, "orbital_gap_eV": 3.64, "zero_point_energy_kJ_per_mol": 759.4, "entropy_at_298_K_J_per_mol_K": 604, "strongest_harmonic_infrared_bands_[cm⁻¹,km/mol]": [[545, 216], [1089, 169], [1129, 476], [1175, 137], [3008, 149]], "atoms_Å": "W 0.000 0.000 0.000; H 0.874 0.594 -1.325; C 0.519 -0.596 3.746; C 1.313 0.169 2.714; O 1.116 -0.370 1.423; H -0.552 -0.514 3.551; H 0.790 -1.652 3.740; H 0.715 -0.194 4.742; H 1.028 1.224 2.699; H 2.384 0.102 2.923; C -3.135 0.603 1.679; C -2.865 0.834 0.211; O -1.854 -0.027 -0.273; H -3.967 1.225 2.016; H -2.256 0.867 2.271; H -3.390 -0.442 1.867; H -2.564 1.871 0.042; H -3.759 0.626 -0.383; C 1.722 3.360 0.625; C 0.375 3.059 0.003; O -0.174 1.869 0.506; H 1.635 3.455 1.709; H 2.432 2.560 0.405; H 2.126 4.295 0.231; H -0.323 3.877 0.217; H 0.479 2.996 -1.087; C -0.885 -3.363 0.843; C -0.870 -2.842 -0.580; O 0.011 -1.764 -0.744; H 0.119 -3.654 1.157; H -1.540 -4.233 0.927; H -1.250 -2.599 1.534; H -1.879 -2.520 -0.869; H -0.566 -3.638 -1.268"}}, {"species": "MeCHO", "name": "acetaldehyde", "formula": "C2H4O", "smiles": "CC=O", "spin": "singlet"}], "run_times": ["search over shapes, conformers and spins, with the learned potential OrbMol-v2, 3 runs (7 to 41 atoms): 18 to 1,332 s each on 4 vCPUs (AMD EPYC, Intel Xeon).", "PBE0-D3(BJ) relaxations and vibrations, in the DFT code, 2 runs (34 to 41 atoms): 1,845 to 6,740 s each on 16 vCPUs (AMD EPYC).", "single points in four functionals, with PBE0's charges and bond orders, in the DFT code, 3 runs (34 to 41 atoms): 465 to 666 s each on 16 vCPUs (AMD EPYC).", "PBE0-D3(BJ) relaxations and vibrations, in the DFT code (7 atoms): 23 s on 4 vCPUs (AMD EPYC).", "single points in four functionals, with PBE0's charges and bond orders, in the DFT code (7 atoms): 18 s on 4 vCPUs (AMD EPYC).", "PBE0 single points without and with spin–orbit coupling, in the DFT code, 3 runs (34 to 41 atoms): 238 to 357 s each on 16 vCPUs (AMD EPYC).", "PBE0 single points without and with spin–orbit coupling, in the DFT code (7 atoms): 4 s on 4 vCPUs (AMD EPYC).", "search for the saddle point, with the learned potential OrbMol-v2 (41 atoms): 2,850 s on 4 vCPUs (AMD EPYC).", "PBE0-D3(BJ) saddle search and vibrations, in the DFT code (41 atoms): 9,331 s on 16 vCPUs (AMD EPYC)."]}